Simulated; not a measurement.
{"formula": "Rh2Ga", "space_group": "I4/mmm", "property": "electric field gradients and quadrupole couplings", "method": {"name": "r²SCAN", "program": "dft", "known_error": "In our tests on 74 crystals, 83 quadrupole couplings of various elements lay typically 10% from the measured ones, and within 25% four times in five, though small ones can be far off."}, "notes": ["The gradients are for atoms at rest. Vzz is the tensor's principal value of largest size. A coupling is the size of eQVzz/h, for the isotope's tabulated quadrupole moment Q (Stone, IAEA, INDC(NDS)-0833, 2021)."], "caution": "Some of these results are doubtful; see the notes after them.", "values": {"sites": {"Rh": {"Vzz_1e21_V_per_m2": 0.5, "asymmetry": 0.0}, "Ga": {"Vzz_1e21_V_per_m2": -2.16, "asymmetry": 0.0, "Vzz_axis": "along c", "isotope": "69Ga", "quadrupole_coupling_size_MHz": 8.95, "highest_NQR_line_MHz": 4.47}}}, "structure": {"cell": {"a": 2.876, "c": 9.937}, "sites": [["Rh", "4e", 0, 0, 0.3452], ["Ga", "2a", 0, 0, 0]], "relaxed_in": "r²SCAN", "starting_structure": "a calculated one from the Alexandria database"}, "ground_state": {"method": "r²SCAN", "program": "dft", "energy_above_hull_meV_per_atom": 78, "magnetic_order": "none"}, "notes_on_the_results": {"notes": ["By Löwdin's projections, Ga's p orbital along the axis of Vzz holds 0.80 electrons, and the two across it 0.71 each on average. These counts move charge from anions to cations, so they compare only between sites with like neighbours, and to about 0.03 electron. In our tests an imbalance of under 0.2 electron followed the gradient poorly.", "At Rh, a coarser mesh of k-points may change the gradient by up to a quarter, or by 0.04 × 10²¹ V/m² where it is small.", "The remaining notes are on the crystal's structure and ground state.", "The crystal lies 78 meV per atom above another structure of this formula, one from Alexandria in space group Pnma."]}, "run_times": {"this_property": ["r²SCAN single point with electric field gradients (3 atoms, 24,696 k-points): 17 s on 16 vCPUs (Intel Xeon).", "r²SCAN single point with electric field gradients (3 atoms, 9,600 k-points): 32 s on 4 vCPUs (Intel Xeon).", "r²SCAN single point (3 atoms, 6,561 k-points): 26 s on 4 vCPUs (Intel Xeon).", "Together these used 8.4 vCPU-minutes."]}}